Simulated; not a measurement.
{"formula": "Rb2UI4Cl2", "space_group": "C2/m", "property": "band gap", "method": {"name": "HSE06, without phonons or spin–orbit coupling", "program": "dft", "known_error": "We have no test on such magnets, and in our tests on four magnetic dioxides of actinides HSE06 missed the measured gap by 0.3 eV on average."}, "notes": ["Spin–orbit coupling, which is left out, splits a partly filled f shell, and may change this gap markedly.", "Coordinates of k are in the reciprocal axes of the conventional cell.", "The remaining notes are on the crystal's structure and ground state.", "The ground state's moments on uranium are the spins alone, without the orbital moments that spin–orbit coupling brings. The real moments on uranium, and their order, may be quite different, or they may vanish.", "r²SCAN+U can choose the wrong magnetic order, or give one to a crystal that really has none."], "caution": "The crystal's structure or ground state is in some doubt; see the notes after the results.", "values": {"band_gap_eV": 2.46, "gap_type": "direct", "valence_top_at": "zone-boundary point k = (0, 0, 0.5)", "conduction_bottom_at": "zone-boundary point k = (0, 0, 0.5)", "least_direct_gap_eV": 2.46, "band_gap_with_spin_orbit_eV": null, "sizes_of_the_largest_moments_within_atomic_spheres_μB": {"U": 1.88}}, "structure": {"cell": {"a": 13.318, "b": 8.478, "c": 6.657, "beta": 98.55}, "sites": [["Rb", "4i", 0.3408, 0, 0.7104], ["U", "2a", 0, 0, 0], ["I", "8j", 0.1053, 0.2566, 0.7872], ["Cl", "4i", 0.1492, 0, 0.2943]], "relaxed_in": "r²SCAN+U (U = 1 eV on uranium)", "starting_structure": "a calculated one from the Alexandria database"}, "ground_state": {"method": "r²SCAN+U", "program": "dft", "energy_above_hull_meV_per_atom": 13, "band_gap_eV": 1.47, "band_gap_with_spin_orbit_eV": 1.24, "magnetic_order": "ferromagnetic", "kind_of_order_is_decided_in_this_method": false}, "notes_on_the_results": {"notes": ["Both edges belong to the majority spin.", "HSE06 with spin–orbit coupling isn't set up here for magnets. The change that the coupling makes in r²SCAN+U would leave a gap of 2.23 eV, but what it does to this partly filled shell there needn't hold in HSE06.", "The remaining notes are on the crystal's structure and ground state.", "The magnetic order is undecided, since the lowest states are too close to rank with confidence.", "The gap depends on the order: in r²SCAN+U and on the same k-points, another state, with opposed spins and no net moment, has a gap that is 0.15 eV wider."]}, "run_times": {"this_property": ["HSE06 single point with band energies, 2 runs (9 atoms, 30 k-points, bands at 4 k-points, spin-polarised): 13 to 79 min each on 16 vCPUs (Intel Xeon).", "PBEsol+U single point, 2 runs (9 atoms, 9 k-points, spin-polarised): 16 to 50 s each on 4 vCPUs (Intel Xeon).", "PBEsol+U search for the lowest filling of the orbitals (9 atoms, 9 k-points, spin-polarised, light settings): 2.7 min on 4 vCPUs (Intel Xeon).", "Together these used 25 vCPU-hours."]}}